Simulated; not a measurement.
{"defect": "one of the stack's own Si–Si bonds", "passivant": "F", "place": "1.5 Å into the Si₀.₇₅Ge₀.₂₅ from interface 1, strained Si₀.₇₅Ge₀.₂₅(001) under SiO₂", "stack": "SiO₂ on strained Si₀.₇₅Ge₀.₂₅(001)", "series": ["the passivants of one bond (at Si90–Si98, one of the stack's own Si–Si bonds) in a stack of SiO₂ on strained Si₀.₇₅Ge₀.₂₅(001), by the passivant"], "model": "The clean cell has 208 atoms and is 10.9 × 10.9 Å in the plane. It repeats 18 Å of Si₀.₇₅Ge₀.₂₅ and 12 Å of amorphous SiO₂, with no vacuum. In the plane the Si₀.₇₅Ge₀.₂₅ has r²SCAN's lattice constant of Si (a = 5.444 Å). The alloy is ordered, but its atoms that bond to the film's anions are all Si, and so are those that bear H. Its band edges are those of a 16-atom cell of another order, which in r²SCAN lay within 0.06 eV (about 10% of the gap) of the mean of six random 64-atom ones. The film is one small, fully bonded network of about 2.2 g/cm³, which stands in for the glass. The channel's atoms with one, two and three bonds to O number 2, 5 and 2 at interface 1, and 2, 5 and 0 at interface 2. The cell has the bonds of a model of SiO₂ on Si(001). That is one of 48 networks that were annealed by switching bonds under a model of springs, with six H atoms on chosen sorts of site. The learned potential PET-MAD relaxed the lowest, and r²SCAN chose among eight for a low energy, a clean gap, a small field in the channel and a usual density. The cell was aged until 47 anneals and pushes with PET-MAD proposed nothing that r²SCAN put 0.01 eV lower. r²SCAN then relaxed its atoms and its period. A real interface has many local structures, and this is only one. The disorder of so small a cell leaves a built-in field of about 0.5 V/nm in the film, in HSE06, which shifts its levels with depth. The alloy's order has two planes of pure Si and two of half Ge in turn, which a trend with depth will follow. The three planes beside interface 2 have no Ge.", "method": "Plane-wave PAW DFT in our DFT code, with waves that fade out about a cutoff of 510 eV and end at 561, the one k-point (¼, ¼, ¼) and 0.01 eV of Gaussian smearing. The meta-GGA r²SCAN and the screened hybrid HSE06 each relaxed all the atoms, at a fixed lattice. The learned potential PET-MAD, which knows no charge, relaxed 44 starts of the bare defect and 48 with the passivant, and proposed their forms. Rough neutral single points, and then the relaxed states' orbitals, suggested which charges could be stable with the Fermi level between about -1.6 and 2.5 eV on HSE06's scale below. No charge past ±4 was tried, nor past ±2 in a cell that differs from the clean one only by an O atom or an added H. r²SCAN relaxed the likeliest forms, and any that were built by rule, with the charge +2, +1 or 0 when bare and +3, +2, +1, 0 or −1 with the passivant. In each charge that the bare defect or the passivated one held, it also relaxed any new form among the lowest two that another learned potential found from those forms and 32 or more distortions. For the bare and the passivated defect that search had two rounds, whose starts and forms are counted together, repeats included. The second had more and other distortions, and handed up to twice as many forms to r²SCAN. HSE06 relaxed the lowest of them, and further starts. Each charge's lowest state was then solved again with a free spin and a search for lower electronic states. A charge counts only if it stays at the defect, and its periodic images are removed by this study's own solution of Komsa and Pasquarello's model for layered dielectrics. The single points are only of the charges that HSE06 holds. So small a cell can't show a shallow level. A layer's band edges are calculated apart, in the same functional on a k-mesh, and lined up by the potential at its inner atoms. They are the bulk material's, and lack a thin layer's confinement, though a monolayer's are those of the lone sheet. A crystal's have r²SCAN's shift from spin–orbit coupling, which nothing else has, and a glass's lie in the tails of its bands. No energy has vibrations or temperature.", "known_errors": "Against 10 measured activation energies of H₂'s reaction with dangling bonds and of the H's loss, with zero-point terms, HSE06 was 0.35 eV off on average (16% of their size). That missed our marks, but beat predicting no change between like cases. The others' mean misses were: HISS 0.36 eV (17%), r²SCAN 0.39 eV (18%). At the Si and Ge of a channel, its barriers counted from H₂ in the gas were on average 0.33 eV too low (21%), and its energies to free an H atom 0.48 eV too high (18%). Some of the measured barriers count from H₂ dissolved in the oxide, which could move that first error by 0.1 eV (6%) either way. Those are all in Si, SiGe, SiC or SiO₂, and no other material's, passivant's or step's energy was checked. r²SCAN's anharmonic X–H stretches were on average 2.6% from 12 measured ones, some of them on free surfaces. That failed our check, as it did no better between like cases than predicting no change. Against 10 measured levels of dangling bonds at Si and SiC under SiO₂, HSE06 was 0.58 eV off on average (28% of the gap). That failed our check, as it did no better between like cases than predicting no change. On Si its +1/0 levels were on average 0.31 eV too low (28%), and its 0/−1 levels 0.13 eV too high (12%). On SiC those of a C adatom over a second-layer C, which may not be the measured centre, were 2.01 eV too high (62%). Against 46 measured levels of main-group defects in bulk crystals, placed in the middle of such stacks' channels, HSE06 gave a value for 43, and was 0.13 eV off on average (7% of the gap). That missed our marks, but beat predicting no change between like cases. Against 24 measured levels of transition metals placed likewise, HSE06 was 0.18 eV off on average (13% of the gap). That passed our check. Against 9 measured levels in insulators, which are less surely assigned, HSE06 gave a value for 7, and was 0.54 eV off on average (8% of the insulator's calculated gap), mostly too low. That missed our marks, but beat predicting no change between like cases. Against 36 measured valence offsets at insulators, HSE06 was 0.73 eV off on average (36% of their size), mostly too low. That missed our marks, but beat predicting no change between like cases. HSE06's isotropic hyperfine couplings were a median of 22% from 9 measured ones. That missed our marks, but beat predicting no change between like cases. A 4×4 k-mesh moved r²SCAN's formation energies of seven defects by up to 0.03 eV (about 1%) in a stack on Si that is 12 Å wide, and a Si vacancy's by 0.18 eV (about 5%) in one of 11 Å. The search for forms had one round unless the method says two, and it can miss a lower one, above all in a glass. After one round, a harder search put some charge over 0.1 eV lower in r²SCAN in 18 of 70 random defects, by 0.55 eV on average (19% of those formation energies) and up to 1.3. After two, a third round did so in 8 of 50 others, by 0.47 eV on average (23% of those formation energies) and up to 1.0. A state with fewer than two unpaired electrons had our DFT code's light search for lower electronic states, and its standard one lowered none of 180 such states. In 139 defects, VASP's r²SCAN levels on the same structures differed by 0.02 eV on average (0.8% of the first layer's HSE06 gap). In 73 cases drawn at random, a wider search from another seed found a passivated form over 0.1 eV lower in r²SCAN for 21, by up to 3.44 eV (74% of its binding energy). In 69 cases, VASP's r²SCAN binding energy on the same structures differed by 0.03 eV on average (0.5%).", "notes": ["In HSE06's charge +1 the passivant has left the defect's own atoms, and bonds to Si125.", "In HSE06's charge 0 the passivant has left the defect's own atoms, and bonds to Si125.", "In HSE06's charge −1 the passivant has left the defect's own atoms, and bonds to Si125.", "In HSE06's charge +1, 0 and −1 the named bond is still whole, and another has broken.", "The lone interstitial: In HSE06's charge +1 it brings the new bonds Si55–F209 and Si64–F209. In HSE06's charge −1 it brings the new bond Si40–F209.", "Bare: At a level outside the gap of Si₀.₇₅Ge₀.₂₅, one of the two charges would in time give its carrier to those bands. It stays at the defect here, since this thin cell's gap is wider or its own atoms hold it.", "With the passivant: In charge 0 it lies 0.4 Å into the Si₀.₇₅Ge₀.₂₅ from interface 1, strained Si₀.₇₅Ge₀.₂₅(001) under SiO₂.", "With the passivant: In charge −1 it lies 0.3 Å into the Si₀.₇₅Ge₀.₂₅ from interface 1, strained Si₀.₇₅Ge₀.₂₅(001) under SiO₂."], "conventions": "Edges, levels and orbitals count from each functional's own valence edge of Si₀.₇₅Ge₀.₂₅, where that layer comes nearest to the bare defect, though a lone interstitial inside that layer counts from the edge at its own place. A built-in field makes that edge vary with depth, which moves any energy that changes the charge. A binding energy is what it takes to remove the passivant, and a reaction energy is negative where passivation gives energy off. An energy at an edge or at mid-gap has the Fermi level there in Si₀.₇₅Ge₀.₂₅, and each defect in its lowest held charge. Atoms keep their numbers in the clean stack, added ones follow those, and z runs across the layers. Each near atom is at its periodic image nearest the defect, so a bond may cross the cell's edge. An IAO charge is an atom's charge in our DFT code's intrinsic atomic orbitals.", "band_edges_eV": {"HSE06": {"Si₀.₇₅Ge₀.₂₅": {"valence": 0.0, "conduction": 0.91}, "amorphous SiO₂": {"valence": -3.74, "conduction": 3.73}}, "HISS": {"Si₀.₇₅Ge₀.₂₅": {"valence": 0.0, "conduction": 1.17}, "amorphous SiO₂": {"valence": -4.26, "conduction": 4.28}}, "TASK": {"Si₀.₇₅Ge₀.₂₅": {"valence": 0.0, "conduction": 0.84}, "amorphous SiO₂": {"valence": -3.57, "conduction": 4.93}}, "r²SCAN": {"Si₀.₇₅Ge₀.₂₅": {"valence": 0.0, "conduction": 0.57}, "amorphous SiO₂": {"valence": -3.14, "conduction": 3.22}}, "G₀W₀ from HSE06, in the bulk crystal, on HSE06's scale, with no like correction to the defect's levels": {"known_error": "G₀W₀'s edges aren't shown to be better than the hybrids'. It has no vertex terms or vibrations, its gap of Si is 1.41 eV, or 26% over the 1.12 measured at room temperature, and a start from r²SCAN made seven crystals' gaps 6 to 15% narrower.", "Si₀.₇₅Ge₀.₂₅": {"valence": -0.55, "conduction": 0.63}}}, "binding_energy_eV": {"against a free F atom": {"with both in charge 0": {"HSE06": 4.32, "HISS": 4.5, "r²SCAN": 4.62}, "at the valence edge": {"HSE06": 4.37, "HISS": 4.65, "r²SCAN": 4.62}, "at mid-gap": {"HSE06": 4.32, "HISS": 4.5, "r²SCAN": 4.62}, "at the conduction edge": {"HSE06": 4.54, "HISS": 4.68, "r²SCAN": 4.74}}, "against interstitial F, as found at one place 8.4 Å into the Si₀.₇₅Ge₀.₂₅": {"at the valence edge, where HSE06 gives that the charge +1": {"HSE06": 1.35, "r²SCAN": 1.59}, "at mid-gap, where HSE06 gives that the charge +1": {"HSE06": 1.76, "r²SCAN": 1.87}, "at the conduction edge, where HSE06 gives that the charge −1": {"HSE06": 1.74, "r²SCAN": 1.82}}}, "reaction_energy_at_mid-gap_eV": {"exchanging atoms with F₂ molecules": {"HSE06": -3.54, "HISS": -3.85, "r²SCAN": -3.76}, "from HF, giving off 1/2 H₂": {"HSE06": -0.64, "HISS": -0.81, "r²SCAN": -0.94}}, "effect on the gap of Si₀.₇₅Ge₀.₂₅": {"bare, it is neutral across the gap; with the passivant, it has a deep level in the gap": ["HSE06", "HISS", "TASK", "r²SCAN"]}, "lowest_held_charges_as_the_Fermi_level_rises_through_that_gap": {"bare": {"HSE06": ["0"], "HISS": ["0"], "TASK": ["0"], "r²SCAN": ["0"]}, "passivated": {"HSE06": ["+1", "0", "−1"], "HISS": ["+1", "0", "−1"], "TASK": ["0", "−1"], "r²SCAN": ["0", "−1"]}}, "charge_transition_levels_eV": {"bare": {"+2/0": {"HSE06": -0.84, "HISS": -0.78, "TASK": -1.26, "r²SCAN": -1.05}}, "passivated": {"+1/0": {"HSE06": 0.05, "HISS": 0.15, "TASK": -0.34, "r²SCAN": -0.21}, "0/−1": {"HSE06": 0.7, "HISS": 0.99, "TASK": 0.49, "r²SCAN": 0.45}}}, "agreement_of_the_functionals": {"spread_of_the_binding_energy_at_mid-gap": "0.30 eV, or 7% of HSE06's binding energy", "all_give_the_reaction_with_the_elements_one_sign": true}, "bare_at_mid-gap_in_HSE06": [{"charge": "0", "net_spin_moment_mu_B": 0, "atoms": [{"atom": "Si90", "bonds_angstrom": {"O108": 1.689, "Si98": 2.312, "Si82": 2.382, "Si81": 2.382}, "bond_angles_degrees": [85.7, 102.8, 108.2, 114.0, 119.4, 125.8], "iao_charge": 0.47, "iao_charge_in_the_clean_stack": 0.47}, {"atom": "Si98", "bonds_angstrom": {"O203": 1.627, "O208": 1.648, "Ge95": 2.299, "Si90": 2.312}, "bond_angles_degrees": [103.3, 105.2, 109.0, 111.6, 111.7, 116.0], "iao_charge": 1.08, "iao_charge_in_the_clean_stack": 1.08}], "distances_across_the_defect_angstrom": {"Si90–Si98": 2.31}, "largest_move_of_a_host_atom_angstrom": {"within 5 Å": 0.0, "beyond": 0.01}, "included_correction_for_periodic_images_eV": 0.0}], "passivated_in_HSE06": [{"charge": "+1", "net_spin_moment_mu_B": 0, "atoms": [{"atom": "F209", "bonds_angstrom": {"Si125": 1.601}, "iao_charge": -0.54}, {"atom": "Si90", "bonds_angstrom": {"O108": 1.689, "Si98": 2.318, "Si82": 2.388, "Si81": 2.39}, "bond_angles_degrees": [86.0, 101.7, 108.5, 113.6, 119.6, 126.8], "iao_charge": 0.48, "iao_charge_in_the_clean_stack": 0.47}, {"atom": "Si98", "bonds_angstrom": {"O203": 1.626, "O208": 1.642, "Ge95": 2.309, "Si90": 2.318}, "bond_angles_degrees": [103.5, 106.2, 109.6, 110.2, 112.1, 115.4], "iao_charge": 1.1, "iao_charge_in_the_clean_stack": 1.08}, {"atom": "Ge103", "bonds_angstrom": {"Si96": 2.317, "Ge95": 2.389, "Si105": 2.454}, "bond_angles_degrees": [106.1, 120.3, 128.8], "iao_charge": 0.18, "iao_charge_in_the_clean_stack": -0.24}, {"atom": "Si125", "bonds_angstrom": {"O201": 1.596, "F209": 1.601, "O191": 1.613, "O152": 1.618}, "bond_angles_degrees": [101.1, 104.7, 108.0, 111.0, 112.8, 117.9], "iao_charge": 1.9, "iao_charge_in_the_clean_stack": 1.51}], "distances_across_the_defect_angstrom": {"Si90–Si98": 2.32}, "new_bonds_angstrom": {"Si125–F209": 1.6}, "broken_bonds_angstrom": {"Ge103–Si125": 3.76}, "largest_move_of_a_host_atom_angstrom": {"within 5 Å": 0.82, "beyond": 0.34}, "localised_orbitals": [{"eV": 0.37, "spin": "both", "filling": 0.0, "share_on_the_near_atoms": 0.57, "largest_shares": {"Ge103": 0.41}}], "included_correction_for_periodic_images_eV": 0.05}, {"charge": "0", "net_spin_moment_mu_B": 1, "atoms": [{"atom": "F209", "bonds_angstrom": {"Si125": 1.593}, "iao_charge": -0.54}, {"atom": "Si90", "bonds_angstrom": {"O108": 1.688, "Si98": 2.316, "Si82": 2.391, "Si81": 2.394}, "bond_angles_degrees": [86.9, 102.0, 108.4, 113.4, 119.1, 126.4], "iao_charge": 0.47, "iao_charge_in_the_clean_stack": 0.47}, {"atom": "Si98", "bonds_angstrom": {"O203": 1.632, "O208": 1.648, "Ge95": 2.303, "Si90": 2.316}, "bond_angles_degrees": [102.6, 107.4, 108.5, 111.2, 112.2, 114.9], "iao_charge": 1.09, "iao_charge_in_the_clean_stack": 1.08}, {"atom": "Ge103", "bonds_angstrom": {"Si96": 2.328, "Ge95": 2.395, "Si105": 2.418}, "bond_angles_degrees": [103.1, 114.3, 120.0], "iao_charge": -0.13, "iao_charge_in_the_clean_stack": -0.24}, {"atom": "Si125", "bonds_angstrom": {"F209": 1.593, "O201": 1.609, "O191": 1.615, "O152": 1.623}, "bond_angles_degrees": [101.9, 102.7, 109.9, 112.2, 112.8, 116.3], "iao_charge": 1.88, "iao_charge_in_the_clean_stack": 1.51}], "distances_across_the_defect_angstrom": {"Si90–Si98": 2.32}, "new_bonds_angstrom": {"Si125–F209": 1.59}, "broken_bonds_angstrom": {"Ge103–Si125": 3.47}, "largest_move_of_a_host_atom_angstrom": {"within 5 Å": 1.0, "beyond": 0.47}, "hirshfeld_spins": {"Ge103": 0.52}, "hyperfine_couplings_MHz": [{"atom": "F209", "isotope": "F-19", "isotropic": 124.3, "principal_values": [97.2, 98.3, 177.4]}, {"atom": "Ge103", "isotope": "Ge-73", "isotropic": -108.3, "principal_values": [-165.6, -80.1, -79.1]}, {"atom": "Si87", "isotope": "Si-29", "isotropic": -38.1, "principal_values": [-46.6, -34.7, -33.1]}, {"atom": "Si84", "isotope": "Si-29", "isotropic": -30.0, "principal_values": [-41.2, -24.8, -24.0]}], "included_correction_for_periodic_images_eV": 0.0, "near_atoms_angstrom": {"Si98": [-0.68, -0.37, -0.57], "O203": [0.18, -0.91, 0.71], "O208": [-1.86, 0.64, -0.02], "Ge95": [0.8, 0.69, -1.98], "Ge103": [1.94, 2.23, -0.55], "O152": [2.58, -0.23, 1.68], "Si90": [-1.88, -2.0, -1.68], "O200": [-0.12, 2.51, 2.03], "O108": [-2.62, -2.35, -0.2], "Si105": [0.48, 3.52, 0.89], "F209": [2.56, 2.37, 2.25], "Si125": [3.37, 1.01, 2.37], "Si117": [-0.11, 2.59, 3.66], "O198": [0.93, 1.55, 4.33], "Si81": [-3.34, -0.93, -3.24], "Si82": [-0.72, -3.55, -3.08], "Si97": [-4.12, -2.96, -0.19], "Si96": [3.4, 3.32, -1.99], "O174": [1.1, 4.81, 1.71], "O191": [4.79, 1.4, 1.73], "O201": [3.44, 0.78, 3.96], "O107": [-3.88, -4.06, -1.35]}}, {"charge": "−1", "net_spin_moment_mu_B": 0, "atoms": [{"atom": "F209", "bonds_angstrom": {"Si125": 1.605}, "iao_charge": -0.54}, {"atom": "Si90", "bonds_angstrom": {"O108": 1.686, "Si98": 2.325, "Si82": 2.392, "Si81": 2.396}, "bond_angles_degrees": [88.4, 102.3, 108.6, 112.8, 119.0, 125.3], "iao_charge": 0.47, "iao_charge_in_the_clean_stack": 0.47}, {"atom": "Si98", "bonds_angstrom": {"O203": 1.637, "O208": 1.653, "Ge95": 2.308, "Si90": 2.325}, "bond_angles_degrees": [100.7, 107.2, 108.4, 112.6, 113.5, 114.3], "iao_charge": 1.07, "iao_charge_in_the_clean_stack": 1.08}, {"atom": "Ge103", "bonds_angstrom": {"Si96": 2.354, "Ge95": 2.436, "Si105": 2.451}, "bond_angles_degrees": [94.0, 102.7, 107.5], "iao_charge": -0.36, "iao_charge_in_the_clean_stack": -0.24}, {"atom": "Si125", "bonds_angstrom": {"F209": 1.605, "O191": 1.62, "O152": 1.629, "O201": 1.633}, "bond_angles_degrees": [97.7, 103.1, 103.9, 109.5, 119.5, 120.7], "iao_charge": 1.84, "iao_charge_in_the_clean_stack": 1.51}], "distances_across_the_defect_angstrom": {"Si90–Si98": 2.33}, "new_bonds_angstrom": {"Si125–F209": 1.61}, "broken_bonds_angstrom": {"Ge103–Si125": 3.06}, "largest_move_of_a_host_atom_angstrom": {"within 5 Å": 1.04, "beyond": 0.5}, "included_correction_for_periodic_images_eV": 0.05}], "higher_forms_with_the_passivant": {"charge +1": {"r²SCAN": [{"eV_higher": 0.29, "net_spin_moment_mu_B": 0, "new_bonds_angstrom": {"Si90–O107": 1.97, "Si90–F209": 1.93, "Si98–F209": 1.69}, "broken_bonds_angstrom": {"Si90–Si98": 3.34}}, {"eV_higher": 0.8, "net_spin_moment_mu_B": 0, "new_bonds_angstrom": {"Si90–Ge95": 2.46, "Si98–Ge103": 2.48, "Si125–F209": 1.63}, "broken_bonds_angstrom": {"Si90–Si98": 3.64, "Ge95–Ge103": 3.66, "Ge103–Si125": 3.62}}, {"eV_higher": 0.87, "net_spin_moment_mu_B": 0, "new_bonds_angstrom": {"Si90–O107": 1.85, "Si98–F209": 1.6}, "broken_bonds_angstrom": {"Si90–Si98": 3.85}}]}, "charge 0": {"r²SCAN": [{"eV_higher": 1.25, "net_spin_moment_mu_B": 1, "new_bonds_angstrom": {"Si98–F209": 1.62}, "broken_bonds_angstrom": {"Si90–Si98": 3.05}}]}, "charge −1": {"r²SCAN": [{"eV_higher": 0.92, "net_spin_moment_mu_B": 0, "new_bonds_angstrom": {"Si125–F209": 1.7}}, {"eV_higher": 1.01, "net_spin_moment_mu_B": 0, "new_bonds_angstrom": {"Si98–F209": 1.68}}]}}, "charges_tried_and_not_held_with_the_passivant": {"r²SCAN": {"+3": "a hole lay in the stack's own filled states, wholly or in part"}}, "run_times": ["r²SCAN relaxation in our DFT code, 10 runs (208 atoms): 37 to 381 s each on 16 vCPUs (AMD EPYC, Intel Xeon).", "search of the defect's forms with the learned potential PET-MAD, 6 runs (208 to 209 atoms): 174 to 478 s each on 16 vCPUs (AMD EPYC).", "r²SCAN single point with a search for lower states in our DFT code, 3 runs (208 atoms): 97 to 121 s each on 16 vCPUs (AMD EPYC, Intel Xeon).", "r²SCAN rough single points on the proposed forms in our DFT code, 15 runs (208 to 209 atoms): 49 to 106 s each on 16 vCPUs (AMD EPYC, AMD EPYC 9755, Intel Xeon, Intel Xeon 6975P-C).", "relaxations with a learned potential, and not DFT, 16 runs (208 to 209 atoms): 6 to 14 s each on one shared H100.", "r²SCAN relaxation in our DFT code, 52 runs (208 to 209 atoms): 10 to 26 s each on one H100.", "HSE06 relaxation in our DFT code (208 atoms): 221 s on 16 vCPUs (AMD EPYC).", "HSE06 single point with a search for lower states in our DFT code, 7 runs (208 to 209 atoms): 30 to 37 s each on one H100.", "HSE06 relaxation in our DFT code, 3 runs (208 atoms): 13 to 29 s each on one H200.", "HSE06 single point with a search for lower states in our DFT code (208 atoms): 27 s on one H200.", "HISS single point with a search for lower states in our DFT code, 2 runs (208 atoms): 42 to 58 s each on one H200.", "HISS single point with a search for lower states in our DFT code, 4 runs (208 to 209 atoms): 44 to 64 s each on one H100.", "TASK single point with a search for lower states in our DFT code, 2 runs (208 atoms): 91 to 361 s each on 16 vCPUs (AMD EPYC, Intel Xeon).", "TASK single point with a search for lower states in our DFT code, 4 runs (208 to 209 atoms): 11 to 14 s each on one H100.", "r²SCAN single point with a search for lower states in our DFT code, 7 runs (209 atoms): 11 to 22 s each on one H100.", "HSE06 relaxation in our DFT code, 9 runs (209 atoms): 14 to 32 s each on one H100."]}